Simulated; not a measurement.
{"formula": "Nb3CuAl3Si2", "space_group": "P-62m", "property": "relaxed structure and formation energy", "method": {"name": "r²SCAN", "program": "dft", "known_error": "On alloys and other crystals with few anions or none in our tests, it missed measured formation enthalpies by 0.05 eV per atom and volumes by 1.5% on average. Its competing phases and elements may have used any of our builds. Put on one zero, their energies agreed within 0.13 meV per atom in nine of ten, but about one magnetic run in fifty ended in another state."}, "notes": ["A learned potential took the relaxation's first steps, and DFT finished it. No distortion of lower symmetry was looked for, except any that an order of spins or orbitals brings, so the crystal may be unstable against one.", "The hull is built from a list of measured and predicted phases of these elements, in the same method. Most of those were relaxed by a learned potential and then loosely by DFT, which in a few left the potential's cell as it was.", "In our tests the cohesive energies of 22 transition metals missed by 0.4 eV per atom on average, and a compound carries its elements' errors in proportion.", "The states at the Fermi level are averaged over about 0.1 eV.", "The formation energy is relative to bcc Nb, fcc Cu, fcc Al and diamond Si.", "Our list of phases has no other structure of this formula, so none was compared."], "structure": {"cell": {"a": 6.611, "c": 3.52}, "sites": [["Nb", "3f", 0.4078, 0, 0], ["Cu", "1a", 0, 0, 0], ["Al", "3g", 0.7471, 0, 0.5], ["Si", "2d", "1/3", "2/3", 0.5]], "relaxed_in": "r²SCAN", "before_relaxation": {"source": "a calculated one from the Alexandria database", "space_group": "P-62m", "cell": {"a": 6.65, "c": 3.547}, "sites": [["Nb", "3f", 0.4084, 0, 0], ["Cu", "1a", 0, 0, 0], ["Al", "3g", 0.7464, 0, 0.5], ["Si", "2d", "1/3", "2/3", 0.5]]}}, "values": {"formation_energy_eV_per_atom": -0.461, "energy_above_hull_meV_per_atom": 73, "cohesive_energy_eV_per_atom": 5.27, "band_gap_eV": 0.0, "states_at_fermi_level_per_eV_per_atom": 0.51, "unenhanced_sommerfeld_coefficient_mJ_per_K2_per_mol_of_atoms": 1.2, "density_g_per_cm3": 5.97, "volume_Å3_per_atom": 14.81, "magnetic_order": "none", "dimensions_of_bonding": 3, "is_polar": false, "nearest_neighbours_Å": {"Cu–Al": 2.43, "Al–Si": 2.51, "Nb–Si": 2.67}, "neighbours": {"Nb": "4 Si at 2.67 Å, 1 Cu at 2.70 Å, 6 Al (2 at 2.85 and 4 at 2.94 Å) and 6 Nb (4 at 3.47 and 2 at 3.52 Å)", "Cu": "6 Al at 2.43 Å and 3 Nb at 2.70 Å", "Al": "2 Cu at 2.43 Å, 2 Si at 2.51 Å, 6 Nb (2 at 2.85 and 4 at 2.94 Å) and 2 Al at 2.90 Å", "Si": "3 Al at 2.51 Å and 6 Nb at 2.67 Å"}, "shortest_distances_of_other_pairs_Å": {"Cu–Cu": 3.52, "Si–Si": 3.52}, "lowest_mixture_of_other_formulas": [{"formula": "NbAl3", "space_group": "I4/mmm", "share_of_atoms": 0.444, "formation_energy_eV_per_atom": -0.481, "structure_is_from": "the Materials Project"}, {"formula": "NbCuSi", "space_group": "P4/nmm", "share_of_atoms": 0.333, "formation_energy_eV_per_atom": -0.526, "structure_is_from": "OQMD"}, {"formula": "Nb5Si3", "space_group": "I4/mcm", "share_of_atoms": 0.127, "formation_energy_eV_per_atom": -0.738, "structure_is_from": "the Materials Project"}, {"formula": "NbSi2", "space_group": "P6_422", "share_of_atoms": 0.095, "formation_energy_eV_per_atom": -0.535, "structure_is_from": "the Materials Project"}], "energy_above_that_mixture_meV_per_atom": 73}, "notes_on_the_results": {"notes": ["No lower state came from starting with parallel or opposed spins."]}, "run_times": {"relaxation_and_ground_state": ["The learned potential PET-MAD, first guess at the structure, which DFT may not use (9 atoms): 11 s on 4 vCPUs (AMD EPYC).", "r²SCAN single point, 9 runs: from 6 s (9 atoms, 360 k-points, light settings) to 24 s (9 atoms, 896 k-points) on 4 vCPUs, summing to 2.2 min.", "r²SCAN single point, 3 runs (18 atoms, 180 k-points, spin-polarised, light settings): 13 to 18 s each on 16 vCPUs (AMD EPYC), summing to 48 s.", "r²SCAN relaxation (9 atoms, 396 k-points, 5 steps): 21 s on 4 vCPUs (AMD EPYC).", "r²SCAN single point with band energies (9 atoms, 396 k-points, bands at 158 k-points): 15 s on 4 vCPUs (AMD EPYC).", "Together these used 25 vCPU-minutes."]}}